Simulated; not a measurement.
{"fragment": "HCOO", "formula": "CHO2", "covered_by": "CO*, 8 in the cell, or 7.1 a nm²", "face": "Mo(110)", "about": "Part of a network of reactions for the thermal atomic layer deposition of Mo on itself. The slab was cut from the crystal at rev-vdW-DF2's lattice (a = 3.149 Å), and is 6.7 Å thick, with its lowest 50% of atoms held. In rev-vdW-DF2's tests of this slab with Cl, CO and an adatom, a finer k-mesh than the energies' moved an energy of adsorption by up to 0.03 eV (1.5%), a wider cell (where the site was the same) by 0.02 eV (0.8%), and more held layers by 0.02 eV (0.9%), where the percentages are of those energies' mean size. ", "method": "Plane-wave PAW DFT in our DFT code. rev-vdW-DF2 made the structures and vibrations, from starts that learned potentials proposed, and r²SCAN+rVV10, optB88-vdW and RPBE are single points on those structures. optB88-vdW is close kin to rev-vdW-DF2, so their agreement shows little. RPBE has no dispersion, so it binds large fragments too weakly, to the slab and to each other. A star marks what is adsorbed. Energies are electronic, with no zero-point energy unless they say so. PET-MAD ran with D3 dispersion. The slab is Mo64, with its lowest 32 atoms held, in a cell of 1.12 nm² by 22.5 Å, with a dipole correction. Its k-mesh is 2×2 shifted for structures and 3×3 for energies, which are extrapolated from a Gaussian smearing of 0.2 eV. Each energy had a search for lower electronic states. rev-vdW-DF2's also tested for a magnet, and the other methods have spin only where it found one. In a bond or a structure the slab's atoms are marked (s) and the layer's (l), and z is from the slab's highest atom under the layer alone. Atoms count as bonded within 1.22 times the sum of their covalent radii plus 0.1 Å, and hollows of different stacking aren't told apart. Wavenumbers are with the slab held still, so by the reduced mass the stretch of a bond to one of its atoms is too low, by up to about half where that atom is much the lighter. The layer is held still too, so the stretch of a heavy atom's bond to one of its light atoms can be several times too low. The layer's copies are spectators, and whatever the equation names is added to them. Every structure has that same count, which stay whole on the slab but are arranged anew, and its energy is taken against the layer alone, as its own search arranged it, which needn't be the lowest way. What is added can squeeze the spectators into the rest of a small cell, which can cost more than on a wide face at this coverage. Only a metal atom that is added, bare or in a complex, may bond to spectators, and not if one of its ligands is their like. Any other bond to one counts as another species, and so as another step. Whether such a layer would form, or last at a process's temperature, isn't tested here.", "the_layer_alone_in_rev-vdW-DF2": {"copies_by_their_bonds": {"C to 3 Mo": 8}}, "known_errors": ["Against 9 binding energies of H, O and small molecules on Ru, Rh and Ir, derived from measurements, the mean absolute error was 0.33 eV (29% of the mean size) in rev-vdW-DF2, 0.49 (43%) in r²SCAN+rVV10, 0.33 (29%) in optB88-vdW and 0.29 (25%) in RPBE. In rev-vdW-DF2, all of them were too strong. RPBE's error is mostly that of NH₃ and two alkanes, which it binds too weakly or not at all. In rev-vdW-DF2, 7 differences between them of over 0.2 eV (0.61 on average) were 25% off, and 100% had the right sign. So rev-vdW-DF2 missed our pass mark (0.2 eV and 25%, with differences under 50% off and 85% right in sign). Trends between faces are barely tested. No measured case had a halogen, a precursor or a large ligand, or was on Mo or a compound.", "That check is of clean faces. Among spectators only two values were checked, water's binding among O on Ru and CO's barrier to burning among O on Rh (with 0.44 of a layer, against the measured 0.5), and the mean absolute error was 0.18 eV (20% of the mean size) in rev-vdW-DF2, 0.33 (37%) in r²SCAN+rVV10, 0.18 (21%) in optB88-vdW and 0.27 (30%) in RPBE. These are too few for a pass.", "A lower arrangement may exist. A fragment that is no step's reactant has seldom had such a start.", "Of 161 random states and tops on covered faces, a search twice as long from another seed found one lower by over 0.1 eV for 29 (18%), by 1.12 eV at most, and only a higher one for 25. It found one for 1 of the 2 that had none.", "In 14 random cases with no spin in the narrower cells, VASP's r²SCAN+rVV10 gave the saddles' heights over their two ends within 0.008 eV of this program's on average (1.0% of their mean size), and 0.04 eV at worst."], "search": "The learned potential PET-MAD relaxed 72 starts, and then 32 changes to the lowest. Some were set aside, as it bonded to a spectator (16 starts). Another learned potential relaxed the lowest again. DFT relaxed 5 of the proposed structures.", "reaction": "2 H2O(g) + CH4(g) → HCOO* + 3.5 H2(g)", "its_energy_eV": {"covered": {"rev-vdW-DF2": 0.27, "r²SCAN+rVV10": 0.29, "optB88-vdW": 0.0, "RPBE": 1.45, "range": "1.45 eV, 289% of their mean size (0.29 eV without RPBE)", "signs": "too near zero to tell"}, "clean": {"rev-vdW-DF2": -0.16, "r²SCAN+rVV10": -0.11, "optB88-vdW": -0.26, "RPBE": 0.98}}, "rise_from_the_clean_face_eV": {"rev-vdW-DF2": 0.43, "r²SCAN+rVV10": 0.39, "optB88-vdW": 0.25, "RPBE": 0.47, "range": "0.22 eV, 57% of their mean size (0.18 eV without RPBE)", "signs": "agree"}, "in_rev-vdW-DF2": {"bonded": "O to 1 Mo (×2)", "bonded_on_the_clean_face": "O to 2 Mo (×2); C to 2 Mo", "bonds_to_the_slab_Å": {"O1–Mo(s)": [2.08], "O4–Mo(s)": [2.09]}, "own_bonds_Å": {"O1–C2": 1.27, "C2–H3": 1.1, "C2–O4": 1.27}, "bader_charge_e": -0.6, "bader_charges_e": {"O1": -1.14, "C2": 1.57, "H3": 0.12, "O4": -1.14}, "work_function_eV": {"the_layer_alone": 6.35, "with_it": 5.77}, "wavenumbers_cm-1": "123 160 188 308 349 351 729 956 1309 1320 1466 3014", "to_the_nearest_spectators_Å": ["O1–O(l) 2.81", "O4–C(l) 2.82", "O4–O(l) 2.92"], "structure_Å": "O1 0.00 0.00 2.04; C2 -0.28 1.09 2.64; H3 -0.24 1.10 3.74; O4 -0.60 2.15 2.03; Mo(s) 0.04 -0.21 -0.03; Mo(s) -0.85 2.34 -0.04; O(l) -2.45 -1.37 1.85; C(l) -2.88 3.66 1.34; O(l) 2.19 3.01 2.12"}, "run_times": ["a search for a fragment's layers with the learned potential PET-MAD (104 atoms): 2,762 s on 16 vCPUs (AMD EPYC).", "anneals by molecular dynamics, and relaxations with a learned potential, and not DFT (80 atoms): 121 s on one shared H100.", "relaxations with a learned potential, and not DFT, 2 runs (80 to 84 atoms): 1 s each on one shared H100.", "rev-vdW-DF2 relaxation of a slab in our DFT code, 9 runs (80 to 84 atoms): 62 to 294 s each on 16 vCPUs (AMD EPYC, Intel Xeon).", "rev-vdW-DF2 single point on a slab in our DFT code, with a search for lower electronic states, 3 runs (80 to 84 atoms): 67 to 1,115 s each on 16 vCPUs (AMD EPYC, Intel Xeon).", "a search for a fragment's poses with the learned potential PET-MAD (68 atoms): 319 s on 16 vCPUs (AMD EPYC).", "a search for a fragment's poses among spectators with the learned potential PET-MAD (84 atoms): 462 s on 16 vCPUs (AMD EPYC).", "r²SCAN+rVV10 single point on a slab in our DFT code, with a search for lower electronic states, 2 runs (80 to 84 atoms): 118 to 221 s each on 16 vCPUs (AMD EPYC, Intel Xeon).", "optB88-vdW single point on a slab in our DFT code, with a search for lower electronic states, 2 runs (80 to 84 atoms): 43 to 167 s each on 16 vCPUs (AMD EPYC, Intel Xeon).", "RPBE single point on a slab in our DFT code, with a search for lower electronic states, 2 runs (80 to 84 atoms): 37 to 41 s each on 16 vCPUs (AMD EPYC).", "rev-vdW-DF2 force constants of an adsorbate by finite differences in our DFT code (84 atoms): 340 s on 16 vCPUs (AMD EPYC)."]}